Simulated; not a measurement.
{"formula": "Rb2B2S5", "space_group": "Pnma", "property": "electric field gradients and quadrupole couplings", "method": {"name": "r²SCAN+rVV10", "program": "dft", "known_error": "In our tests on 74 crystals, 83 quadrupole couplings of various elements lay typically 10% from the measured ones, and within 25% four times in five, though small ones can be far off."}, "notes": ["The gradients are for atoms at rest. Vzz is the tensor's principal value of largest size. A coupling is the size of eQVzz/h, for the isotope's tabulated quadrupole moment Q (Stone, IAEA, INDC(NDS)-0833, 2021). A site's number counts its element's sites in the structure's order.", "The remaining notes are on the crystal's structure and ground state.", "The gap in r²SCAN+rVV10 is typically 20 to 30% too narrow, by our tests."], "caution": "Some of these results are doubtful; see the notes after them.", "structure": {"cell": {"a": 13.14, "b": 8.532, "c": 8.579}, "sites": [["Rb", "8d", 0.1698, 0.0079, 0.0638], ["B", "4c", -0.0029, 0.25, 0.3186], ["B", "4c", 0.0995, 0.25, 0.6173], ["S", "4c", 0.1251, 0.25, 0.4061], ["S", "4c", 0.1944, 0.25, 0.7617], ["S", "4c", 0.3917, 0.25, 0.0432], ["S", "4c", 0.4655, 0.25, 0.8268], ["S", "4c", 0.4727, 0.25, 0.3826]], "relaxed_in": "r²SCAN+rVV10", "starting_structure": "a guess, made by putting other elements into another crystal's structure, and relaxing or resizing it with learned potentials"}, "values": {"sites": {"Rb": {"Vzz_1e21_V_per_m2": -3.97, "asymmetry": 0.35, "isotope": "87Rb", "quadrupole_coupling_size_MHz": 12.8, "highest_NQR_line_MHz": 6.53}, "B1": {"Vzz_1e21_V_per_m2": 2.19, "asymmetry": 0.59, "Vzz_axis": "along b", "isotope": "11B", "quadrupole_coupling_size_MHz": 2.15, "highest_NQR_line_MHz": 1.14}, "B2": {"Vzz_1e21_V_per_m2": 2.2, "asymmetry": 0.59, "Vzz_axis": "along b", "isotope": "11B", "quadrupole_coupling_size_MHz": 2.16, "highest_NQR_line_MHz": 1.14}, "S1": {"Vzz_1e21_V_per_m2": 9.13, "asymmetry": 0.41, "isotope": "33S", "quadrupole_coupling_size_MHz": 15.3, "highest_NQR_line_MHz": 7.87}, "S2": {"Vzz_1e21_V_per_m2": 9.53, "asymmetry": 0.96, "isotope": "33S", "quadrupole_coupling_size_MHz": 16.0, "highest_NQR_line_MHz": 9.15}, "S3": {"Vzz_1e21_V_per_m2": 23.5, "asymmetry": 0.53, "isotope": "33S", "quadrupole_coupling_size_MHz": 39.5, "highest_NQR_line_MHz": 20.6}, "S4": {"Vzz_1e21_V_per_m2": 24.1, "asymmetry": 0.51, "isotope": "33S", "quadrupole_coupling_size_MHz": 40.4, "highest_NQR_line_MHz": 21.1}, "S5": {"Vzz_1e21_V_per_m2": 9.29, "asymmetry": 0.86, "isotope": "33S", "quadrupole_coupling_size_MHz": 15.6, "highest_NQR_line_MHz": 8.71}}}, "ground_state": {"method": "r²SCAN+rVV10", "program": "dft", "energy_above_hull_meV_per_atom": 14, "magnetic_order": "none"}, "notes_on_the_results": {"notes": ["By Löwdin's projections, B1's p orbital along the axis of Vzz holds 0.66 electrons, and the two across it 0.83 each on average; B2's p orbital along the axis of Vzz holds 0.66 electrons, and the two across it 0.83 each on average. These counts move charge from anions to cations, so they compare only between sites with like neighbours, and to about 0.03 electron. In our tests an imbalance of under 0.2 electron followed the gradient poorly.", "Where the asymmetry is near 1, Vzz's sign and axis say little.", "The remaining notes are on the crystal's structure and ground state.", "An estimate puts this formula's other structure higher. It rests on a stored DFT result in the DFT code's r²SCAN, shifted by a fit to the scale of the DFT code's r²SCAN+rVV10. Only the shift depends on a structure that a learned potential relaxed."]}, "run_times": {"this_property": ["r²SCAN+rVV10 single point with electric field gradients (36 atoms, 36 k-points): 25 s on 16 vCPUs (Intel Xeon).", "r²SCAN+rVV10 single point (36 atoms, 36 k-points): 30 s on 16 vCPUs (Intel Xeon).", "Together these used 15 vCPU-minutes."]}}